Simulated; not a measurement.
{"formula": "Ca2UPuN4", "space_group": "P2/m", "property": "band gap", "method": {"name": "HSE06, without phonons or spin–orbit coupling", "program": "dft", "known_error": "We have no test on such magnets, and in our tests on four magnetic dioxides of actinides HSE06 missed the measured gap by 0.3 eV on average."}, "notes": ["HSE06 with spin–orbit coupling isn't set up here for magnets.", "Spin–orbit coupling, which is left out, splits a partly filled f shell, and may change this gap markedly.", "The remaining notes are on the crystal's structure and ground state.", "A partly filled 5f shell has several states in r²SCAN, and a calculation can end in one that is up to 0.1 eV per atom above the lowest, with another gap and another ranking of the magnetic orders. In our tests, r²SCAN's volumes for metals with moments on uranium, plutonium or americium ran from 6% too small to 15% too large. In our tests against measurement, r²SCAN bound U₂N₃ too strongly, by 0.12 to 0.15 eV per atom, though it had UN's formation energy right.", "The ground state's moments on uranium and plutonium are the spins alone, without the orbital moments that spin–orbit coupling brings. The real moments on uranium and plutonium, and their order, may be quite different, and in many such metals they vanish.", "r²SCAN can give a metal moments that are too large, or that the real one lacks, and can choose the wrong order."], "caution": "The crystal's structure or ground state is in some doubt; see the notes after the results.", "structure": {"cell": {"a": 6.011, "b": 3.525, "c": 6.09, "beta": 109.23}, "sites": [["Ca", "1a", 0, 0, 0], ["Ca", "1f", 0, 0.5, 0.5], ["U", "1e", 0.5, 0.5, 0], ["Pu", "1g", 0.5, 0, 0.5], ["N", "2m", 0.2821, 0, 0.7712], ["N", "2n", 0.2825, 0.5, 0.2389]], "relaxed_in": "r²SCAN", "starting_structure": "a calculated one from the Alexandria database"}, "values": {"band_gap_eV": 0.55, "gap_type": "direct", "valence_top_at": "Γ", "conduction_bottom_at": "Γ", "least_direct_gap_eV": 0.55, "band_gap_with_spin_orbit_eV": null}, "ground_state": {"method": "r²SCAN", "program": "dft", "energy_above_hull_meV_per_atom": 29, "band_gap_eV": 0.0, "band_gap_with_spin_orbit_eV": 0.0, "magnetic_order": "ferromagnetic", "kind_of_order_is_decided_in_this_method": false}, "notes_on_the_results": {"notes": ["Both edges belong to the majority spin.", "The structure was relaxed as a metal's, since r²SCAN leaves it no gap.", "The remaining notes are on the crystal's structure and ground state.", "The magnetic order is undecided, since the states that were compared may fill their orbitals differently.", "DFT can miss strong correlation in the 5f bands of uranium and plutonium, so the real states at the Fermi level may be quite different.", "The ground state's bands, in r²SCAN, touch or overlap only slightly, and that functional can close a real gap.", "Spin–orbit coupling takes the ground state's density of states at the Fermi level from 0.19 to 0.35 per eV per atom."]}, "run_times": {"this_property": ["HSE06 single point with band energies, 3 runs (8 atoms, 128 k-points, spin-polarised): from 4.4 min to 13 min (both of those: bands at 7 k-points) on 16 vCPUs (Intel Xeon), summing to 28 min.", "PBEsol+U single point, 2 runs (8 atoms, 24 k-points, spin-polarised): 14 to 27 s each on 4 vCPUs (Intel Xeon).", "PBEsol+U search for the lowest filling of the orbitals (8 atoms, 24 k-points, spin-polarised, light settings): 79 s on 4 vCPUs (Intel Xeon).", "Together these used 7.6 vCPU-hours."]}}